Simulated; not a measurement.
{"formula": "MgCdTe2", "space_group": "P-4m2", "property": "point defect", "of": {"defect": "Te on Cd's site"}, "method": {"name": "HSE06 supercell at one k-point, with the atoms held where r²SCAN+rVV10 left them after a search in PBEsol, and corrected for its size", "program": "VASP 6.6.1, with our DFT code for the band gap and the permittivities, and pydefect 0.10.1 for the correction", "known_error": "This sort of defect wasn't checked systematically, but donors' levels deeper than 0.1 eV were 0.3 eV from measured ones on average, and anion vacancies' 0.5 eV."}, "notes": ["Charges from +4 to −2 were calculated, in a supercell of 48 atoms whose images lie 12.1 Å apart. There, at one mean-value k-point, away from Γ, VASP relaxed 27 defect structures with PBEsol, and then, with r²SCAN+rVV10, the best at each charge that the defect held. A relaxation stops, often at its first step in the second functional, once it is predicted to gain under 4 meV more in the first or 8 meV in the second, and that gain is counted. One that runs out of steps may have up to 50 meV left. The size correction (after Kumagai and Oba) uses a static permittivity of 8.6 to 8.7 by axis.", "Only the nearest neighbours are listed, so longer bonds may be left out.", "The remaining notes are on the crystal's structure and ground state.", "The gap in r²SCAN+rVV10 is typically 20 to 30% too narrow, by our tests.", "With spin–orbit coupling a gap in r²SCAN+rVV10 is usually too narrow, so it needn't be nearer the real one than the gap without."], "structure": {"cell": {"a": 4.589, "c": 6.454}, "sites": [["Mg", "1a", 0, 0, 0], ["Cd", "1c", 0.5, 0.5, 0.5], ["Te", "2g", 0, 0.5, 0.2445]], "relaxed_in": "r²SCAN+rVV10", "starting_structure": "a calculated one from the Materials Project"}, "values": {"host_band_gap_eV": 2.37, "stable_charges": [2, 1, 0, -2], "further_charges_may_be_stable": true, "transition_levels": [{"charges": "+2/+1", "above_valence_band_eV": 0.31, "below_conduction_band_eV": 2.05}, {"charges": "+1/0", "above_valence_band_eV": 0.64, "below_conduction_band_eV": 1.72}, {"charges": "0/-2", "above_valence_band_eV": 1.71, "below_conduction_band_eV": 0.65}]}, "ground_state": {"method": "r²SCAN+rVV10", "program": "our DFT code", "energy_above_hull_meV_per_atom": 3, "magnetic_order": "none"}, "notes_on_the_results": {"notes": ["VASP then ran HSE06 on five of the defect's structures and on the perfect cell, with the atoms held. Those are the states that were stable in r²SCAN or might become so, and the hybrid hasn't tested any other charge. The valence-band top is the perfect cell's highest level, moved by r²SCAN's step from its k-point to the true top, and the gap of 2.4 eV is HSE06's by our DFT code. These values leave out spin–orbit coupling, which narrows the ground state's gap by 0.25 eV.", "As the Fermi level rises through the gap, the defect's charge goes from +2 to +1, then 0, then −2. (+2/+1) lies 0.31 eV above the valence-band top and 2.05 eV below the conduction-band bottom. (+1/0) lies 0.64 eV above the valence-band top and 1.72 eV below the conduction-band bottom. (0/−2) lies 1.71 eV above the valence-band top and 0.65 eV below the conduction-band bottom. It takes more than one electron at once, but there the charge −1 lies 0.07 eV higher, so near that a negative U isn't shown.", "Counting from the valence-band top, the study from r²SCAN+rVV10's energies, in the same gap, has (+2/+1) at 0.27 eV; (+1/0) at 0.68 eV; (0/−2) at 1.66 eV.", "At a charge of +2, it has 4 Te at 2.96 Å, where Cd had 4 Te at 2.83 Å. At a charge of +1, with one unpaired electron and 90% of the atoms' spin on two Te, it has 4 Te at 2.94 to 3.37 Å, where Cd had 4 Te at 2.83 Å, and lies 0.6 Å off the site. At a charge of 0, it has 3 Te at 2.95 Å, where Cd had 4 Te at 2.83 Å (of which 1 Te is now 3.75 Å away), and lies 1.1 Å off the site. At a charge of −2, it has 2 Mg at 2.87 Å and 2 Te at 2.87 to 3.09 Å, where Cd had 4 Te at 2.83 Å (of which 2 Te are now 3.93 to 3.96 Å away), and lies 1.8 Å off the site, and one Te atom has moved 1.4 Å away from the defect's site."]}, "run_times": {"this_property": ["Our DFT code, r²SCAN single point, 2 runs (4 atoms): 6 s (64 k-points) and 6 s (256 k-points) on 4 vCPUs (AMD EPYC).", "Our DFT code, r²SCAN single point with band energies, 3 runs (4 atoms): from 4 s (245 k-points, bands at 4 k-points) to 9 s (64 k-points, bands at 66 k-points) on 4 vCPUs, summing to 19 s.", "Our DFT code, HSE06 single point with band energies (4 atoms, 64 k-points, bands at 1 k-point): 11 s on 16 vCPUs (AMD EPYC).", "Our DFT code, r²SCAN DFPT Γ-point phonons, permittivity and Born charges with their ground state (4 atoms, 108 k-points, further k-points of its own for the field's response): 1.9 min on 4 vCPUs (Intel Xeon Platinum 8259CL).", "pydefect, finite-size charge corrections, 29 runs: 2 to 3 s each on 4 vCPUs, summing to 60 s.", "Its runs, timed or not, include those on the perfect crystal, and the semilocal search for the defect's structures."]}}